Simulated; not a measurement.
{"title": "SnCl₄(g) → SnCl₃* + Cl*, at the two atoms of one dimer (bare Ge and bare Ge) on otherwise H-covered Ge(001)-2×1", "sort": "dissociative adsorption", "process": "epitaxy on Ge from the vapour, or its doping, pretreatment or contamination", "equation": "SnCl₄(g) → SnCl₃* + Cl*", "surface": "H-covered Ge(001)-2×1: rows of dimers, eight to a cell. Each dangling bond bears H, except at the reacting site. The site is the two atoms of one dimer (Ge and Ge), which are bare. What it costs to uncover a site isn't counted. In the equation, * marks a group on the surface.", "molecules": ["tin tetrachloride"], "series": [{"series": "dissociative adsorption, as the reaction changes (crystal: Ge; face: (001)-2×1; cover of the other sites: H; at the two atoms of one dimer (bare Ge and bare Ge))", "what_changes": "the reaction", "here": "SnCl₄(g) → SnCl₃* + Cl*"}, {"series": "dissociative adsorption, as the crystal changes (reaction: SnCl₄(g) → SnCl₃* + Cl*; face: (001)-2×1; cover of the other sites: H; site: the two atoms of one dimer)", "what_changes": "the crystal", "here": "Ge, at the two atoms of one dimer (bare Ge and bare Ge)"}, {"series": "dissociative adsorption, as the face changes (reaction: SnCl₄(g) → SnCl₃* + Cl*; crystal: Ge; cover of the other sites: H)", "what_changes": "the face", "here": "(001)-2×1, at the two atoms of one dimer (bare Ge and bare Ge)"}, {"series": "dissociative adsorption, as the cover of the other sites changes (reaction: SnCl₄(g) → SnCl₃* + Cl*; crystal: Ge; face: (001)-2×1; at the two atoms of one dimer (bare Ge and bare Ge))", "what_changes": "the cover of the other sites", "here": "H"}, {"series": "dissociative adsorption, as the site's atoms change (reaction: SnCl₄(g) → SnCl₃* + Cl*; crystal: Ge; face: (001)-2×1; cover of the other sites: H; site: the two atoms of one dimer)", "what_changes": "the site's atoms", "here": "at the two atoms of one dimer (bare Ge and bare Ge)"}], "method": {"slab": "The slab has 7 atomic layers, and was built at the bulk's r²SCAN+rVV10 lattice constants. Its lowest two layers are held, as is the underside's ending of H. The top's reconstruction and cover were chosen, and weren't tested against others. For this record DFT relaxed all but the 64 held atoms of the slab's 158 (Ge₁₁₂H₄₆), in a periodic cell of 16.00 by 16.00 Å at 90° (2.56 nm²) that is 30 Å high.", "dft": "Plane-wave PAW DFT in our DFT code, with a cutoff of 510 eV (around which the plane waves fade out), the single k-point (0.25, 0.25), Gaussian smearing of 0.02 eV and a dipole correction. Each gas is one molecule in a box, at the same cutoff. Structures were converged on r²SCAN+rVV10's own forces, to 0.03 eV/Å unless a doubt says otherwise, by our optimiser, in which a learned potential only chooses the next point. Each energy is then a single point with a search for lower electronic states, magnetic ones included. The values in HSE06-D3(BJ), rev-vdW-DF2 and RPBE are such single points on r²SCAN+rVV10's structures, and not those methods' own minima or saddles. RPBE has no dispersion term, so can put a state that dispersion binds, as it does a large adsorbed molecule, far too high.", "search": "Paths were searched with the potential PET-MAD (PET-MAD-S 1.6, learned from r²SCAN without spin), with D3(BJ) added. From 2 choices of reacting atoms it relaxed 295 poses with the bonds half made, tried to climb from 15 of them to saddles, and drove the bonds from 30 other starts, and found 19 paths, repeats included. One of the lowest paths was then tried in DFT. A lower path, or another reaction altogether, may exist. Any barrier between the gas and the path's start wasn't searched for in DFT.", "clusters": "A value “on a cluster” is the slab's in HSE06-D3(BJ), plus the named method's less HSE06-D3(BJ)'s on H12Cl4Ge9Sn, which is cut from each structure around the reacting atoms, with H on its 12 cut bonds. A gas is its own cluster. Those runs are our DFT code's, all-electron and scalar-relativistic, with the functionals in x2c-TZVPPall with added diffuse functions, and with no counterpoise correction. Whatever the cluster leaves out, such as most of a molecule's binding by dispersion, stays the hybrid's. As a test of the cut, the change from r²SCAN+rVV10 to HSE06-D3(BJ) in the reaction energy differs by 0.15 eV between cluster and slab, or 6% of that value.", "zero_point_terms": "They are harmonic, from the vibrations of 11 atoms at and around the reacting bonds, with all the others held. Each is for r²SCAN+rVV10's own states, and needn't suit a method whose value is between others.", "warnings": "The optimiser's points go through the program's interface for dynamics, which can warn of a trajectory's energy whenever the search jumps to an unrelated structure. A real change of electronic state at a given structure shows against its single point, and is then listed as a doubt."}, "known_errors": ["This sort of step missed our check against measurements. Against 3 measured activation energies of hydrides' and HCl's sticking on Si(001) and Ge(001), with zero-point terms added and the lowest of our mechanisms for each, r²SCAN+rVV10 was off by 0.33 eV on average (98% of their mean size), and too low in each. On the same structures the error was 0.26 eV (77%) in HSE06-D3(BJ), 0.21 eV (62%) in rev-vdW-DF2, 0.19 eV (57%) in RPBE. An apparent activation energy of sticking is only a rough measure of the saddle's energy from the gas.", "In 94 random steps of this kind, a second search with two to four times the tries found a path more than 0.1 eV lower, or one with no barrier, in 6, where barriers averaged 1.0 eV. Six slower ones hadn't ended, and neither search can find a mechanism that wasn't among its routes.", "On our structures, mostly of non-metals, VASP's single points repeated 133 of r²SCAN+rVV10's barriers to 0.008 eV on average (1% of their mean size), and 159 reaction energies to 0.012 eV (1%). A finer k-mesh moved such values by under 0.01 eV on average (under 1%), and by 0.17 eV at most.", "Energies are electronic ones, extrapolated to no smearing, with no zero-point, thermal or entropy terms and no spin–orbit coupling. They hold for this slab and coverage, and the slab's size wasn't varied for this case."], "reacting_bonds": {"site_and_mechanism": "SnCl₃ goes to a surface Ge atom and Cl to the other", "bonds_to_form": ["Sn159–Ge12", "Cl160–Ge11"], "bonds_to_break": ["Sn159–Cl160"]}, "outcome": "No barrier was found along this path. DFT followed it downhill to the reacted state. It starts 0.29 eV below the reactants apart, with the gas's nearest atom 3.3 Å from one of the surface's.", "values": [{"quantity": "barrier from the path's start to its end", "definition": "No saddle was found, in r²SCAN+rVV10. The other methods didn't test that.", "eV": {"r²SCAN+rVV10": 0.0}}, {"quantity": "reaction energy", "definition": "The energy of the path's end less that of the reactants apart. It's negative where the step releases energy. The product is the minimum in which this path ends, and may not be the lowest.", "eV": {"r²SCAN+rVV10": -2.64, "HSE06-D3(BJ)": -2.91, "rev-vdW-DF2": -2.33, "RPBE": -1.41, "ωB97M-V on a cluster": -2.81}, "agreement": "The slab's 3 methods with dispersion agree on the sign, and span 0.58 eV, or 22% of r²SCAN+rVV10's value. RPBE, without dispersion, has the same sign as r²SCAN+rVV10.", "zero_point_term_to_add_eV": {"r²SCAN+rVV10": 0.02}}], "states": {"about": "All of these are r²SCAN+rVV10's, unless a key names another method. An atom's number is its place in the cell, and a bonded neighbour is any atom within about 1.3 times the sum of the covalent radii, which at a saddle can be a mere contact. Energies count from the surface before the step, with any arriving gas far away. Bader's charges are left out where their basins were doubtful, and on a slab with covalent bonds between like atoms, where their signs can mislead. Löwdin's are on another scale, and are too positive by the electrons that their orbitals miss, as their mean shows. A slab's gap and edges are those of the whole thin slab at its k-points, surface states and underside included, so they aren't the material's own. Those points omit Γ, so they can overstate even the slab's gap, and serve only to compare states. Where a molecule has no bound empty level, its LUMO is a state of its box. The dipole is the whole cell's, and is positive where its positive end is on top.", "in_order": [{"state": "the surface before the step", "is": "a minimum", "bonded_neighbours_Å": {"Ge11": "Ge23 2.44, Ge27 2.44, Ge12 2.50", "Ge12": "Ge11 2.50, Ge28 2.52, Ge24 2.52"}, "loewdin_charges_e": {"Ge11": 0.21, "Ge12": -0.1, "mean of all atoms": 0.03}, "gap_eV": {"r²SCAN+rVV10": 1.12, "HSE06-D3(BJ)": 1.5}, "band_edges_from_the_vacuum_eV": {"r²SCAN+rVV10": {"highest_filled": -5.08, "lowest_empty": -3.97}, "HSE06-D3(BJ)": {"highest_filled": -5.24, "lowest_empty": -3.74}}, "dipole_e_Å": 0.15}, {"state": "the arriving gas", "is": "a molecule of SnCl₄", "lengths_Å": {"Sn159–Cl160": 2.29}, "bonded_neighbours_Å": {"Sn159": "Cl160 2.29, Cl163 2.30, Cl161 2.30, Cl162 2.30", "Cl160": "Sn159 2.29"}, "loewdin_charges_e": {"Sn159": 1.33, "Cl160": -0.27, "mean of all atoms": 0.05}, "homo_lumo_gap_eV": {"r²SCAN+rVV10": 4.75, "HSE06-D3(BJ)": 5.72}}, {"state": "the path's start", "is": "no minimum, but the point from which DFT's free relaxation began, as the potential's search placed it", "energy_eV": -0.29, "lengths_Å": {"Sn159–Ge12": 4.37, "Cl160–Ge11": 4.22, "Sn159–Cl160": 2.3}}, {"state": "the path's end", "is": "a minimum", "energy_eV": -2.64, "lengths_Å": {"Sn159–Ge12": 2.62, "Cl160–Ge11": 2.18, "Sn159–Cl160": 4.44}, "bonded_neighbours_Å": {"Ge11": "Cl160 2.18, Ge27 2.45, Ge23 2.45, Ge12 2.51", "Ge12": "Ge28 2.45, Ge24 2.45, Ge11 2.51, Sn159 2.62", "Sn159": "Cl163 2.33, Cl161 2.36, Cl162 2.36, Ge12 2.62", "Cl160": "Ge11 2.18"}, "loewdin_charges_e": {"Ge11": 0.32, "Ge12": -0.09, "Sn159": 1.03, "Cl160": -0.25, "mean of all atoms": 0.03}, "gap_eV": {"r²SCAN+rVV10": 1.77, "HSE06-D3(BJ)": 2.16}, "dipole_e_Å": -0.52}]}, "structures": {"about": "Positions in Å of the reacting groups and the atoms that hold them, with the vacuum along +z. The slab is periodic in its plane, so two bonded atoms may be printed a cell apart. The minima and saddles are r²SCAN+rVV10's.", "the path's start": "Ge11 9.09 8.00 14.98; Ge12 11.48 8.00 15.75; Ge23 8.09 5.97 14.09; Ge24 11.89 6.10 14.14; Ge27 8.09 10.04 14.09; Ge28 11.89 9.90 14.14; Sn159 10.99 7.99 20.09; Cl160 9.19 6.98 19.07; Cl161 12.92 6.81 19.69; Cl162 11.20 10.17 19.39; Cl163 10.62 8.00 22.36", "the path's end": "Ge11 8.72 8.00 15.26; Ge12 11.23 8.00 15.21; Ge23 8.10 5.96 14.05; Ge24 11.90 5.96 14.04; Ge27 8.10 10.05 14.05; Ge28 11.90 10.05 14.04; Sn159 12.48 8.03 17.51; Cl160 8.05 8.00 17.34; Cl161 13.94 6.17 17.60; Cl162 13.97 9.86 17.50; Cl163 11.48 8.11 19.61"}, "run_times": ["relaxations with the learned potential PET-MAD and D3(BJ) (158 atoms): 27 s on 8 vCPUs (Intel Xeon).", "search for the step's paths with the learned potential PET-MAD and D3(BJ), 2 runs (163 atoms): 3,245 to 3,720 s each on 16 vCPUs (AMD EPYC).", "r²SCAN+rVV10 relaxation in our DFT code, with the learned potential PET-MAD choosing the steps, 5 runs (158 to 163 atoms): 108 to 1,258 s each on 16 vCPUs (AMD EPYC, Intel Xeon).", "r²SCAN+rVV10 single point in our DFT code, with a search for lower electronic states, 7 runs (158 to 163 atoms): 212 to 1,087 s each on 16 vCPUs (AMD EPYC, Intel Xeon, Intel Xeon 6975P-C).", "r²SCAN+rVV10 relaxation of a molecule in our DFT code, with the learned potential PET-MAD choosing the steps (5 atoms): 12 s on 8 vCPUs (AMD EPYC).", "r²SCAN+rVV10 single point of a molecule in our DFT code, with a search for lower electronic states (5 atoms): 16 s on 8 vCPUs (AMD EPYC).", "r²SCAN+rVV10 search for saddles and their ends in our DFT code, with the learned potential PET-MAD choosing the steps, 2 runs (163 atoms): 1,070 to 12,442 s each on 16 vCPUs (AMD EPYC).", "search for the lowest product with the learned potential PET-MAD and D3(BJ) (163 atoms): 436 s on 16 vCPUs (Intel Xeon).", "rev-vdW-DF2 single point of a molecule in our DFT code, with a search for lower electronic states (5 atoms): 15 s on 8 vCPUs (AMD EPYC).", "RPBE single point of a molecule in our DFT code, with a search for lower electronic states (5 atoms): 8 s on 8 vCPUs (AMD EPYC).", "HSE06-D3(BJ) single point of a molecule in our DFT code, with a search for lower electronic states (5 atoms): 21 s on 8 vCPUs (AMD EPYC).", "rev-vdW-DF2 single point in our DFT code, with a search for lower electronic states, 4 runs (158 to 163 atoms): 143 to 383 s each on 16 vCPUs (AMD EPYC, AMD EPYC 9755).", "RPBE single point in our DFT code, with a search for lower electronic states, 4 runs (158 to 163 atoms): 138 to 223 s each on 16 vCPUs (AMD EPYC).", "HSE06-D3(BJ) single point in our DFT code, with a search for lower electronic states (158 atoms): 40 s on one H200.", "HSE06-D3(BJ) single point in our DFT code, with a search for lower electronic states, 3 runs (158 to 163 atoms): 41 to 42 s each on one H100.", "r²SCAN+rVV10 force constants by finite differences in our DFT code, 4 runs (158 to 163 atoms): 803 to 4,220 s each on 16 vCPUs (AMD EPYC, Intel Xeon Platinum 8488C).", "r²SCAN+rVV10 force constants by finite differences in our DFT code (5 atoms): 138 s on 8 vCPUs (AMD EPYC).", "single points of a molecule or a capped cluster in HSE06-D3(BJ), ωB97M-V, r²SCAN+rVV10, in a triple-zeta basis, in our DFT code, 2 runs (5 to 21 atoms): 7 to 40 s each on 8 vCPUs (AMD EPYC).", "single points of a molecule or a capped cluster in HSE06-D3(BJ), ωB97M-V, r²SCAN+rVV10, in a triple-zeta basis, in our DFT code (26 atoms): 46 s on 16 vCPUs (Intel Xeon)."]}